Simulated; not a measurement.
{"formula": "C13H7F6N5", "space_group": "C2/c", "property": "effective masses", "method": {"name": "r²SCAN+rVV10 without spin–orbit coupling or phonons, as the bare bands' conductivity masses, averaged over each edge's carriers at 300 K", "program": "The DFT code and BoltzTraP2 26.3.1"}, "notes": ["A carrier's mass is the harmonic mean over directions.", "The distance to the next band is the least at one k-point, among the states within 0.1 eV of the edge.", "A density-of-states mass gives the effective density of states at 300 K, and can lie under the conductivity mass where a band isn't parabolic.", "Coordinates of k are in the reciprocal axes of the conventional cell.", "The remaining notes are on the crystal's structure and ground state.", "In a crystal of molecules, the gap in r²SCAN+rVV10 was typically 35 to 45% narrower than by G₀W₀ in our tests."], "caution": "Some of these results are doubtful; see the notes after them.", "structure": {"cell": {"a": 15.351, "b": 11.4, "c": 7.772, "beta": 112.34}, "sites": [["C", "4e", 0, 0.1558, 0.25], ["C", "8f", 0.0685, 0.0267, 0.875], ["C", "8f", 0.073, 0.095, 0.3821], ["C", "8f", 0.1413, 0.2104, 0.0414], ["C", "8f", 0.1425, 0.4059, 0.6075], ["C", "8f", 0.2226, 0.2331, 0.1922], ["C", "8f", 0.2346, 0.3777, 0.7584], ["H", "4e", 0, 0.2506, 0.25], ["H", "8f", 0.0853, 0.2662, 0.955], ["H", "8f", 0.1313, 0.1389, 0.4868], ["H", "8f", 0.2464, 0.3176, 0.2548], ["N", "4e", 0, 0.9119, 0.25], ["N", "8f", 0.1398, 0.0928, 0.0097], ["N", "8f", 0.2154, 0.0372, 0.1321], ["F", "8f", 0.0698, 0.3577, 0.6413], ["F", "8f", 0.1261, 0.4788, 0.0853], ["F", "8f", 0.137, 0.3619, 0.4425]], "relaxed_in": "r²SCAN+rVV10", "starting_structure": "a measured one from the Crystallography Open Database"}, "values": {"electron_mass_mₑ": 2.9, "electron_masses_by_direction_mₑ": {"at 24° from the normal to the ab plane": 2.3, "at 2° from [10−1]": 2.7, "along b": 4.3}, "electron_density_of_states_mass_mₑ": 4.1, "effective_density_of_conduction_states_at_300_K_per_cm3": 2.1e+20, "conduction_bottom_at": "near k = (0.97, 0, −0.39)", "distance_to_the_next_conduction_band_eV": 0.0, "hole_mass_mₑ": 15, "hole_masses_by_direction_mₑ": {"at 27° from the normal to the ab plane": 9.3, "along b": 21, "at 5° from [10−1]": 24}, "hole_density_of_states_mass_mₑ": 11, "effective_density_of_valence_states_at_300_K_per_cm3": 9.3e+20, "valence_top_at": "near k = (0.97, 0, −0.39)", "distance_to_the_next_valence_band_eV": 0.0}, "ground_state": {"method": "r²SCAN+rVV10", "program": "dft", "energy_above_hull_meV_per_atom": 291, "magnetic_order": "none"}, "notes_on_the_results": {"notes": ["The remaining notes are on the crystal's structure and ground state.", "Its volume ends 7% smaller than in the measured structure from which it began. The calculation leaves out thermal and zero-point expansion."], "on_the_method": {"known_error": "We have no test on crystals of molecules or on bands as narrow as its holes', whose masses depend strongly on the functional, and whose real carriers often hop as small polarons."}}, "run_times": {"this_property": ["r²SCAN+rVV10 single point with band energies, 7 runs (62 atoms, 18 k-points): from 19 s (bands at 2 k-points) to 1.8 min (bands at 320 k-points) on 16 vCPUs (Intel Xeon), summing to 7.3 min.", "BoltzTraP2, band interpolation and Boltzmann transport (62 atoms, 7 bands, 410 irreducible k-points): 12 s on 4 vCPUs (AMD EPYC).", "Together these used 2.0 vCPU-hours."]}}